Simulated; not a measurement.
{"formula": "CuZn2AlTe4", "space_group": "I-42m", "property": "point defect", "of": {"defect": "In on Zn's site"}, "method": {"name": "r²SCAN+rVV10 supercell at one k-point, searched from several starting structures in PBEsol, corrected for its size, and set against HSE06's band edges", "program": "VASP 6.6.1, with our DFT code for the band edges and the permittivity, and pydefect 0.10.1 for the correction", "known_error": "Twenty donors' levels were 0.15 eV from measured ones on average, but the seven deeper than 0.1 eV were 0.4 off and the worst 1.4; formation energies were 0.5 eV off for Schottky and Frenkel pairs, nearly all in halides, and a like calculation of neutral oxygen vacancies was 0.8 eV off."}, "notes": ["Charges from +1 to −1 were calculated, in a supercell of 48 atoms whose images lie 11.3 Å apart. There, at one mean-value k-point, away from Γ, VASP relaxed nine defect structures with PBEsol, and then, with r²SCAN+rVV10, the best at each charge that the defect held. A relaxation stops, often at its first step in the second functional, once it is predicted to gain under 4 meV more in the first or 8 meV in the second, and that gain is counted. One that runs out of steps may have up to 50 meV left. The size correction (after Kumagai and Oba) uses a static permittivity of 10.2 to 10.3 by axis.", "Only the nearest neighbours are listed, so longer bonds may be left out.", "The remaining notes are on the crystal's structure and ground state.", "r²SCAN+rVV10 puts Cu's and Ag's filled d levels too high, so such a compound's gap is typically 0.6 to 1.1 eV too narrow, and can close.", "With spin–orbit coupling a gap in r²SCAN+rVV10 is usually too narrow, so it needn't be nearer the real one than the gap without."], "caution": "Some of these results are doubtful; see the notes after them.", "structure": {"cell": {"a": 6.049, "c": 12.053}, "sites": [["Cu", "2a", 0, 0, 0], ["Zn", "4d", 0, 0.5, 0.25], ["Al", "2b", 0, 0, 0.5], ["Te", "8i", 0.2457, 0.2457, 0.1226]], "relaxed_in": "r²SCAN+rVV10", "starting_structure": "a calculated one from the Alexandria database"}, "values": {"host_band_gap_eV": 2.26, "stable_charges": null, "transition_levels": [{"charges": "+1/0", "above_valence_band_eV": null, "below_conduction_band_eV": null}, {"charges": "0/-1", "above_valence_band_eV": null, "below_conduction_band_eV": null}], "formation_energy_with_fermi_level_at_valence_band_top_eV": {"+1": -0.34, "0": null, "-1": 2.94}, "formation_energy_with_fermi_level_in_mid_gap_eV": null, "growth_for_these_energies": {"favours_the_defect": "most", "chemical_potentials_from_elements_at_0_K_eV": {"In": -0.56, "Zn": -0.68}, "in_equilibrium_with": ["elemental Cu", "solid ZnTe from the Materials Project", "solid ZnAl₂Te₄ from the Materials Project", "solid CuInTe₂ from the Materials Project"]}, "unpaired_electrons": {"+1": 0, "0": 1, "-1": 0}}, "ground_state": {"method": "r²SCAN+rVV10", "program": "our DFT code", "energy_above_hull_meV_per_atom": 0, "magnetic_order": "none"}, "notes_on_the_results": {"notes": ["Aligned by the mean electrostatic potential, HSE06's valence-band top lies 0.41 eV below r²SCAN+rVV10's, and its conduction-band bottom 0.16 eV above r²SCAN+rVV10's, whose gap is 1.70 eV with the supercell's settings. These values leave out spin–orbit coupling, which narrows the ground state's gap by 0.18 eV. Unless it is said below, a deep level stays put while those edges move, so its depth changes by that edge's shift.", "The charges' crossing (+1/−1) lies 1.64 eV above the valence-band top.", "At a charge of +1, it has 4 Te at 2.77 Å, where Zn had 4 Te at 2.63 Å. At a charge of −1, it has 4 Te at 2.88 to 3.49 Å, 1 Cu at 2.94 Å, 1 Al at 3.02 Å and 1 Zn at 3.03 Å, where Zn had 4 Te at 2.63 Å, and lies 1.8 Å off the site. At a charge of 0 the defect has the localised electron. 34% of its orbital is on one In, with 46% in all on four Te nearby. The In's 4 bonds to Te, of 2.77 Å, lengthen by 0.14 Å.", "The following capture's numbers are only for information, and aren't settled, since the energy of one of its two charges isn't. At a charge of 0 the defect can capture a hole from the valence-band top, which frees 1.62 eV. The atoms then move, by 3.7 amu^½ Å in mass-weighted distance, and give 0.31 eV to phonons, so the emission peaks at 1.31 eV. Of that relaxation, 0.04 eV is the correction for the cell's size, mostly for the ions' polarisation beyond it. The motion and its forces are only those within the cell. By the forces that set off that motion, the phonons' mean energy is 19 meV, and so the Huang–Rhys factor is 16. That makes the band 0.18 eV wide at half its height in the cold, and 0.30 eV at 300 K. The two states' parabolas cross 1.4 eV up, which is the classical barrier to capture without light. Any error in HSE06's gap passes into these energies.", "At a charge of 0 the electron is loosely trapped. In our tests such ones came out up to 1.1 eV deeper than in HSE06, so that charge's energy and levels aren't settled. That charge may be the lowest in mid-gap, so the energy there isn't settled.", "These numbers aren't settled, and are only for information. The charges that came out stable are +1, 0 and −1. With the Fermi level at the valence-band top, the formation energy came out at 1.28 eV at a charge of 0. A localised carrier's energy is from an orbital of the distorted cell without it, and moves with its band edge from r²SCAN to HSE06. Counted from the valence-band top, the runs put the level (+1/0) at 1.62 eV and the level (0/−1) at 1.66 eV. In mid-gap the formation energy came out at 0.78 eV.", "With the Fermi level less than 0.34 eV above the valence-band top its energy is below zero, so it would form until it had pushed the Fermi level back."]}, "run_times": {"this_property": ["Our DFT code, r²SCAN single point, 2 runs (8 atoms): 7 s (75 k-points) and 10 s (200 k-points) on 4 vCPUs (AMD EPYC).", "Our DFT code, r²SCAN single point with band energies, 3 runs (8 atoms, 75 k-points): from 7 s (bands at 13 k-points) to 11 s (bands at 49 k-points) on 4 vCPUs (AMD EPYC), summing to 27 s.", "Our DFT code, HSE06 single point with band energies (8 atoms, 75 k-points, bands at 4 k-points): 73 s on 16 vCPUs (AMD EPYC).", "Our DFT code, r²SCAN DFPT Γ-point phonons, permittivity and Born charges with their ground state (8 atoms, 75 k-points, 7×7×7 k-mesh for the density and further k-points of its own for the field's response): 34 s on 16 vCPUs (AMD EPYC).", "pydefect, finite-size charge corrections, 13 runs: 2 to 3 s each on 4 vCPUs (AMD EPYC), summing to 38 s.", "Its runs, timed or not, include those on the perfect crystal, and any on an element, but not those behind its hull of competing phases."]}}